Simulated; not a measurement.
{"formula": "CaTi2O5", "space_group": "Pbam", "property": "spin–orbit splittings at the band edges", "method": {"name": "r²SCAN with spin–orbit coupling", "program": "dft", "known_error": "In our tests on 11 semiconductors with no atom heavier than tellurium, r²SCAN's split-off energies were typically 5% under the measured ones (in Carrier and Wei, arXiv:cond-mat/0403409), while its gaps are usually too narrow, and its spin splittings have had only one test against measurement (Sakano et al., arXiv:1205.3005)."}, "notes": ["The bands, and so the gap, were made self-consistent with spin–orbit coupling, with no atom moved.", "The crystal has an inversion, which with time reversal keeps every level twofold, so no band's spins are split.", "Coordinates of k are in the reciprocal axes of the conventional cell.", "The remaining notes are on the crystal's structure and ground state.", "In a wide-gap oxide of Ti, V, Nb, Ta, Mo or W, the gap in r²SCAN is typically 0 to 15% below the measured edge of absorption, by our tests."], "structure": {"cell": {"a": 7.559, "b": 8.531, "c": 5.854}, "sites": [["Ca", "4g", 0.1362, 0.3353, 0], ["Ti", "4e", 0, 0, 0.2407], ["Ti", "4h", 0.1152, 0.6424, 0.5], ["O", "4f", 0, 0.5, 0.2871], ["O", "4g", 0.1566, 0.0564, 0], ["O", "4h", 0.1585, 0.0742, 0.5], ["O", "8i", 0.1046, 0.7946, 0.2606]], "relaxed_in": "r²SCAN", "starting_structure": "a guess, made by putting other elements into another crystal's structure, and relaxing or resizing it with learned potentials"}, "values": {"r²SCAN_gap_without_the_coupling_eV": 3.1, "r²SCAN_gap_with_the_coupling_eV": 3.1, "valence_top_at": "near k = (0, 0.46, 0)", "conduction_bottom_at": "Γ", "valence_spin_splitting_meV": 0, "valence_spin_splitting_coefficient_α_eV_Å": 0, "conduction_spin_splitting_meV": 0, "conduction_spin_splitting_coefficient_α_eV_Å": 0}, "ground_state": {"method": "r²SCAN", "program": "dft", "energy_above_hull_meV_per_atom": 0, "magnetic_order": "none"}, "notes_on_the_results": {"notes": ["Without the coupling, neither edge is a threefold level that lies clear of the other bands, so no split-off energy is given."]}, "run_times": {"this_property": ["r²SCAN+SOC single point with band energies (32 atoms, 24 k-points, with a search for the band edges over many further k-points): 25 s on 16 vCPUs (AMD EPYC)."]}}